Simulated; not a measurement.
{"material": "amorphous Nb₃₅La₃₄Zr₃₁ oxide", "family": "amorphous high-κ oxides", "design": {"base": "La", "second": "Nb", "second_percent": 35, "third": "Zr", "third_percent": 31, "fourth": null, "fourth_percent": 0, "nitrogen": 0}, "nominal_atomic_percent": {"La": 11.31, "Nb": 11.65, "O": 66.72, "Zr": 10.32}, "method": "One cell of this glass, which learned potentials quenched from the melt and DFT then relaxed. One cell's values scatter about the glass's. Springs kept the hot anions from pairing. So fast a quench leaves more disorder than a real glass has, and the composition may really crystallise or unmix. VASP then calculated the cells in r²SCAN+rVV10 at one k-point, without spin. A cell counts as relaxed if no force is over 0.15 eV/Å. A learned potential proposes how the ions follow a strain or a field, and directions in which it slides are pinned. That can leave one cell's modulus a fifth too high. The moduli are Voigt's averages, an upper bound. Neighbours are counted within 1.32 times the cation's usual distance to its three nearest anions, and their means are over the cations. The mean bond length averages each kind of bond's median. The formation energy is from the elements' crystals and molecules, whose runs had their own cutoff and k-meshes, with no correction. The electrons' responses are plain r²SCAN's. The spectrum is of independent electrons on a finer mesh, with the empty bands raised by HSE06's shift. Tauc's line is fitted where α is 30,000 to 200,000 per cm, and no gap is given where it ends well below the cells' lowest transitions. The index is at 633 nm, from ε∞ in a finite field, with that spectrum's dispersion.", "check_against_measurements": {"summary": "Against measurements on dense films and bulk glasses of oxides and oxynitrides, this method's mean error, and its root-mean-square error in a change, were: density 1% low and 5% (45 cases); Young's modulus 18% low and 21% (29 cases); index 1% high and 3% (34 cases); dielectric constant κ 3% low and 37% (76 cases); Tauc gap 13% low and 23% (31 cases, and 1 with no value). Over amorphous materials of all sorts, they were 1% high and 2% for 50 bond lengths, and 1% high and 13% for 53 coordination numbers. No formation energy or thermal conductivity was compared.", "properties": {"density": {"bar": "met", "least_change_taken_as_resolved": "12%"}, "Young's modulus": {"bar": "missed, with an error in a change of 21% (23% among films), against a bar of 11% and 64% for predicting no change", "least_change_taken_as_resolved": "26%"}, "refractive index": {"bar": "missed, with an error in a change of 4.1% among films, against a bar of 3.5% and 19% for predicting no change", "least_change_taken_as_resolved": "7%"}, "dielectric constant κ": {"bar": "missed, with an error in a change of 37% (45% among films), against a bar of 15% and 90% for predicting no change", "least_change_taken_as_resolved": "57%"}, "Tauc gap": {"bar": "missed, with an error in a change of 23%, against a bar of 9% and 39% for predicting no change", "least_change_taken_as_resolved": "26%"}, "mean bond length": {"bar": "missed, with an error in a change of 2.7% among films, against a bar of 2% and 22% for predicting no change", "least_change_taken_as_resolved": "4%"}, "mean coordination number": {"bar": "missed, with an error in a change of 13% (15% among films), against a bar of 10% and 69% for predicting no change", "least_change_taken_as_resolved": "17%"}}}, "known_limit": "In the comparison with measurements, five of nine films with much La or Zr had a calculated κ of 1.6 to 1.8 times the measured one, though two of LaLuO₃ had a third too little. So a rise in κ that comes from adding either may not be real.", "atoms_in_the_cell": {"La": 11, "Nb": 11, "O": 66, "Zr": 11}, "density_g_per_cm3": 5.456, "youngs_modulus_gpa": 83.669, "mean_coordination": 6.303, "mean_bond_length_angstrom": 2.202, "formation_energy_ev_per_atom": -3.425, "static_dielectric_constant": 24.149, "refractive_index": 2.135, "tauc_gap_ev": 4.62, "bulk_modulus_gpa": 80.317, "shear_modulus_gpa": 31.541, "electronic_dielectric_constant": 4.385, "hse06_gap_between_levels_at_gamma_ev": 4.456, "failures": [], "structure_from_the_learned_potential": {"cubic_cell_side_angstrom": 11.256, "positions_angstrom": {"La": [[8.377, 1.437, 6.538], [0.27, 7.35, 9.388], [3.139, 6.451, 5.724], [1.266, 4.811, 2.997], [0.619, 10.773, 6.996], [4.45, 0.076, 5.277], [2.331, 1.093, 1.256], [5.73, 0.125, 8.886], [9.463, 2.583, 2.829], [2.15, 8.595, 2.546], [7.836, 7.599, 0.277]], "Nb": [[2.235, 4.11, 10.629], [1.894, 2.318, 4.97], [3.342, 9.121, 7.818], [6.403, 8.616, 3.495], [8.762, 4.035, 8.56], [5.934, 2.672, 2.393], [6.551, 4.895, 4.549], [10.874, 10.013, 1.176], [8.454, 9.273, 6.774], [10.328, 1.474, 10.226], [2.673, 2.131, 8.24]], "O": [[2.085, 4.083, 8.629], [1.944, 3.484, 1.139], [3.492, 7.501, 0.86], [0.648, 8.631, 0.531], [1.997, 0.45, 5.25], [8.139, 7.526, 2.651], [1.055, 10.745, 2.289], [7.777, 10.586, 7.853], [0.789, 5.329, 10.833], [10.349, 3.399, 9.585], [10.645, 5.54, 5.414], [5.394, 1.306, 3.408], [4.902, 10.056, 7.168], [2.721, 0.291, 7.947], [0.555, 6.981, 3.184], [7.379, 9.577, 4.965], [1.928, 4.41, 5.337], [3.113, 6.355, 3.266], [5.498, 4.797, 8.759], [10.572, 0.833, 8.485], [7.262, 7.768, 6.879], [7.425, 3.758, 3.183], [7.445, 1.817, 1.544], [5.792, 6.769, 3.853], [10.289, 9.102, 2.861], [5.235, 5.216, 6.103], [5.969, 1.246, 6.745], [5.086, 4.377, 3.136], [9.741, 6.622, 10.788], [2.154, 2.119, 10.188], [10.382, 2.698, 0.677], [3.863, 4.9, 10.946], [5.798, 8.111, 1.632], [1.12, 2.379, 6.98], [4.759, 9.326, 3.878], [9.168, 9.657, 0.226], [2.876, 2.323, 3.428], [1.445, 6.298, 7.285], [8.575, 0.98, 10.398], [5.131, 2.704, 0.645], [4.049, 9.753, 9.596], [8.137, 5.813, 4.82], [1.525, 9.159, 8.508], [4.1, 7.375, 7.775], [3.643, 2.564, 6.416], [9.644, 3.38, 7.019], [6.178, 7.565, 9.835], [2.657, 9.034, 6.053], [9.704, 10.574, 5.883], [7.81, 5.516, 7.798], [9.572, 0.224, 2.082], [8.094, 4.392, 10.507], [6.929, 3.418, 5.698], [6.208, 5.508, 0.782], [10.331, 5.592, 8.145], [10.088, 5.079, 2.147], [9.502, 8.03, 5.242], [0.196, 0.255, 11.166], [0.256, 2.689, 4.136], [4.534, 2.338, 8.864], [9.751, 8.314, 7.79], [3.557, 10.316, 1.25], [7.337, 10.111, 2.526], [7.336, 2.803, 8.416], [6.301, 10.331, 11.103], [8.557, 1.07, 4.331]], "Zr": [[9.261, 6.447, 6.567], [5.471, 3.28, 7.157], [4.73, 6.281, 2.005], [8.992, 10.442, 3.827], [5.875, 4.174, 10.657], [10.071, 4.717, 0.132], [9.835, 6.958, 3.554], [6.013, 6.687, 8.136], [7.843, 11.198, 0.818], [0.528, 4.557, 6.954], [4.58, 9.117, 0.148]]}}, "structure_relaxed_by_dft": {"cubic_cell_side_angstrom": 11.194, "positions_angstrom": {"La": [[8.128, 1.45, 6.437], [0.297, 7.32, 9.366], [3.107, 6.51, 5.547], [1.257, 4.806, 2.856], [0.567, 10.553, 6.82], [4.355, 0.042, 5.174], [2.329, 1.039, 1.281], [5.578, 0.227, 8.821], [9.45, 2.566, 2.805], [2.282, 8.531, 2.496], [7.838, 7.535, 0.32]], "Nb": [[2.315, 4.127, 10.602], [1.928, 2.357, 4.919], [3.308, 9.114, 7.754], [6.34, 8.494, 3.43], [8.701, 3.971, 8.584], [5.929, 2.609, 2.362], [6.442, 4.872, 4.502], [10.86, 9.908, 1.23], [8.33, 9.242, 6.778], [10.604, 1.507, 10.184], [2.469, 2.106, 8.194]], "O": [[2.097, 4.156, 8.636], [2.188, 3.424, 1.155], [3.481, 7.479, 0.675], [0.646, 8.501, 0.559], [1.895, 0.495, 5.24], [8.064, 7.488, 2.712], [1.103, 10.578, 2.39], [7.654, 10.588, 7.831], [0.903, 5.325, 10.954], [10.368, 3.425, 9.545], [10.484, 5.506, 5.398], [5.51, 1.215, 3.4], [4.873, 9.995, 7.083], [2.694, 0.293, 7.852], [0.626, 6.983, 3.372], [7.247, 9.496, 4.919], [1.906, 4.479, 5.206], [3.138, 6.259, 3.067], [5.351, 4.81, 8.758], [10.966, 0.805, 8.515], [7.159, 7.71, 6.876], [7.387, 3.683, 3.232], [7.481, 1.85, 1.448], [5.707, 6.681, 3.788], [10.191, 9.01, 2.891], [5.113, 5.234, 6.064], [5.786, 1.294, 6.713], [5.045, 4.278, 3.056], [9.719, 6.552, 10.705], [1.882, 2.131, 10.117], [10.64, 2.733, 0.747], [3.963, 4.923, 11.034], [5.758, 7.989, 1.555], [1.046, 2.522, 6.891], [4.647, 9.198, 3.797], [9.163, 9.558, 0.231], [3.015, 2.169, 3.463], [1.434, 6.355, 7.193], [8.851, 1.001, 10.349], [5.134, 2.582, 0.582], [3.97, 9.752, 9.514], [8.017, 5.78, 4.856], [1.481, 9.109, 8.449], [4.019, 7.362, 7.704], [3.511, 2.615, 6.38], [9.454, 3.262, 7.038], [6.066, 7.589, 9.852], [2.586, 9.073, 5.979], [9.541, 10.542, 5.862], [7.718, 5.489, 7.906], [9.559, 0.204, 2.071], [8.141, 4.264, 10.538], [6.784, 3.43, 5.738], [6.331, 5.356, 0.769], [10.247, 5.546, 8.099], [10.031, 5.117, 2.179], [9.413, 7.998, 5.289], [0.326, 0.171, 0.032], [0.343, 2.723, 3.96], [4.32, 2.373, 8.862], [9.631, 8.307, 7.812], [3.605, 10.272, 1.205], [7.277, 10.034, 2.428], [7.119, 2.841, 8.564], [6.304, 10.371, 10.949], [8.481, 1.076, 4.263]], "Zr": [[9.102, 6.415, 6.595], [5.289, 3.338, 7.15], [4.67, 6.131, 1.72], [8.863, 10.363, 3.776], [5.954, 4.016, 10.549], [10.069, 4.677, 0.165], [9.822, 6.912, 3.619], [5.899, 6.671, 8.153], [7.88, 11.163, 0.727], [0.536, 4.639, 6.869], [4.634, 9.072, 0.066]]}}, "run_times": ["melt and quench on the learned potential PET-MAD-S 1.6 (with VASP's single points, to correct its pressure), 6 runs (96 to 102 atoms): 7,508 to 12,985 s each on 4 vCPUs (AMD EPYC).", "r²SCAN+rVV10 relaxation in VASP, 6 runs (96 to 102 atoms): 638 to 3,351 s each on 16 vCPUs (AMD EPYC, Intel Xeon).", "r²SCAN response to a field in VASP, 4 runs (96 to 102 atoms): 2,077 to 5,948 s each on 16 vCPUs (AMD EPYC, Intel Xeon).", "r²SCAN+rVV10 force constants in VASP, 4 runs (96 to 102 atoms): 1,009 to 2,380 s each on 16 vCPUs (AMD EPYC, Intel Xeon).", "r²SCAN+rVV10 elastic constants in VASP, 6 runs (96 to 102 atoms): 1,149 to 2,209 s each on 16 vCPUs (AMD EPYC, Intel Xeon).", "HSE06 levels in VASP, 4 runs (96 to 102 atoms): 482 to 623 s each on 16 vCPUs (AMD EPYC, Intel Xeon).", "r²SCAN optical spectrum in VASP, 4 runs (96 to 102 atoms): 1,052 to 1,597 s each on 16 vCPUs (AMD EPYC, Intel Xeon)."]}